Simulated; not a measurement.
{"formula": "V2Te2O9", "space_group": "Fdd2", "property": "surface energy and band edges", "of": {"face": "(1 1 1)", "terminations": ["2 O, with O at 0.23 Å beneath it as cut", "O, with Te at 0.21 Å, O at 0.37 Å and V at 0.83 Å beneath it as cut"]}, "method": {"name": "r²SCAN on a slab", "program": "dft"}, "notes": ["The cut breaks 2.8 V–O (1.75 to 2.06 Å) and 1.4 Te–O (1.87 Å) bonds per nm², for the two new faces together.", "The slab's two sides differ, so its energy and stress are their means, and any pair of numbers is in the order of the terminations.", "The slab is bare and stoichiometric. A learned potential (PET-OMat) chose its cut.", "The values leave out spin–orbit coupling.", "The remaining notes are on the crystal's structure and ground state.", "In our tests on thirteen oxides of pentavalent V, the gap in r²SCAN was from 13% narrower than the measured one to 30% wider, and more often wider."], "caution": "Some of these results are doubtful; see the notes after them.", "values": {"mean_surface_energy_J_per_m2": null, "ionisation_energy_eV": null, "electron_affinity_eV": null}, "structure": {"cell": {"a": 6.82, "b": 28.246, "c": 7.191}, "sites": [["V", "16b", 0.0518, 0.1594, 0], ["Te", "16b", 0.0668, 0.2024, 0.4535], ["O", "8a", 0, 0, 0.1203], ["O", "16b", 0.0036, 0.0961, 0.2053], ["O", "16b", 0.0221, 0.3055, 0.7089], ["O", "16b", 0.035, 0.108, 0.8248], ["O", "16b", 0.1053, 0.2022, 0.8634]], "relaxed_in": "r²SCAN", "starting_structure": "a measured one from the Crystallography Open Database", "slab": {"atoms": 130, "thickness_A": 24.4, "surface_cell": {"a": 4.96, "b": 14.53, "gamma": 99.3}}}, "ground_state": {"method": "r²SCAN", "program": "dft", "energy_above_hull_meV_per_atom": 0, "magnetic_order": "none"}, "notes_on_the_results": {"notes": ["As cut, the slab has an electric field inside, from a polar cut or from charge that passes between its sides, and it wasn't relaxed. Another termination of this face needn't have one. Such a field tilts a slab's levels, and makes its energy depend on its thickness. So its figures are unreliable, and none is given as a value."], "on_the_method": {"known_error": "None applies, since it gives no value."}}, "run_times": {"this_property": ["The learned potential PET-OMat, first guess at the structure, which DFT may not use (26 atoms): 11 s on 4 vCPUs (Intel Xeon).", "The learned potential PET-OMat, screening and relaxations of candidate slabs, 6 runs: from 2.8 min (at most 128 atoms, 1 face) to 14 min (at most 128 atoms, 12 faces) on 16 vCPUs, summing to 34 min.", "r²SCAN relaxation in a fixed cell (26 atoms, 16 k-points, cell with vacuum, 8 steps): 36 s on 4 vCPUs (Intel Xeon 6975P-C).", "r²SCAN relaxation in a fixed cell, 3 runs (cell with vacuum, 10 steps): from 42 s (52 atoms, 16 k-points) to 3.7 min (156 atoms, 6 k-points) on 16 vCPUs (AMD EPYC), summing to 5.7 min.", "r²SCAN single point, 7 runs (26 atoms): from 18 s (50 k-points) to 90 s (60 k-points) on 4 vCPUs, summing to 5.6 min.", "r²SCAN single point, 19 runs: from 17 s (104 atoms, 2 k-points, cell with vacuum) to 13 min (130 atoms, 44 k-points, cell with vacuum) on 16 vCPUs, summing to 76 min.", "r²SCAN single point with band energies, 2 runs (cell with vacuum): 53 s (52 atoms, 25 k-points, bands at 38 k-points) and 6.3 min (156 atoms, 6 k-points, bands at 14 k-points) on 16 vCPUs.", "r²SCAN single point with band energies (26 atoms, 25 k-points, bands at 1 k-point): 22 s on 4 vCPUs (Intel Xeon).", "HSE06 single point with band energies (26 atoms, 25 k-points, bands at 1 k-point): 25 s on 16 vCPUs (AMD EPYC).", "HSE06 single point, 2 runs (cell with vacuum): 20 s (26 atoms, 9 k-points) and 1.9 min (104 atoms, 2 k-points) on 16 vCPUs (AMD EPYC).", "Together these used 34 vCPU-hours.", "These runs were for 8 cuts of its faces together."]}}